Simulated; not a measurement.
{"molecule": "MoMe(CO)3", "what": "The cross section and rate for the ionisation of tricarbonyl(methyl)molybdenum by electrons, with its polarisability, in the gas", "formula": "C4H3MoO3", "ligands": {"Me": "methyl", "CO": "carbonyl"}, "about": "Each species is calculated as one molecule in vacuum, in its lowest form found. Molecules are chosen to fill series, and some have never been made.", "series": ["The ions of MMe(CO)3, in the gas", "The ions of Mo(CO)3X, in the gas", "The ions of MoMe(CO)ₙ, in the gas"], "method": {"structure": "The lowest form found of the neutral, a doublet, from starts that the learned potential OrbMol-v2 proposed. It was relaxed in ωB97X-D3(BJ), in PySCF.", "cross_section": "The binary-encounter-Bethe (BEB) model of Kim and Rudd (Phys. Rev. A 50, 3954), a formula with no fitted constant, on the binding and kinetic energies of Hartree–Fock orbitals from PySCF 2.15.1. Those are in def2-TZVP. The level with the largest share (99%) of the orbital that ωB97X-D3(BJ)'s ion lacks is moved to ωB97M-V's vertical ionisation energy, as is any that lies above that, and the others keep Hartree–Fock's energies, which are often too deep. The rates depend strongly on those levels, so they're rougher than the peak. It's the total over all the ions that a collision gives, but leaves out excitation followed by autoionisation. Orbitals of like energies are listed together. Atoms beyond Ne have that basis uncontracted, and SBKJC core potentials, after Huo and Kim (Chem. Phys. Lett. 319, 576). Ionisation from those cores is left out.", "on_G₀W₀'s_levels": "The same sum, on ωB97X-D3(BJ)'s orbitals in that basis, with their binding energies from PySCF's G₀W₀ (density-fitted, by analytic continuation), and with no level moved. Each estimates a band of the photoelectron spectrum, without spin–orbit coupling, though beyond about 20 eV a real band often breaks up into satellites. Levels that DFT puts deeper than 40 eV only keep DFT's energies, and are marked so. A level's make-up is Löwdin's, in the free atoms' orbitals. Each spin has levels of its own, which only roughly stand for the ion's multiplets.", "dipole_and_polarisability": "ωB97M-V without its VV10 term, in PySCF, with all electrons in x2c-TZVPPall and diffuse functions. The polarisability is the electronic part alone, from the dipole in small static fields."}, "checks_against_measurements": ["On 1 measured peak cross section of a transition metal's compound, BEB on Hartree–Fock's levels is off by 0.30 Å² (2.0%), but that is too few to judge. BEB on G₀W₀'s levels is off by 9.7%.", "The rates, and the cross sections away from the peak, aren't checked.", "On 23 measured first photoelectron bands of transition metals' compounds (mostly closed shells), G₀W₀ is off by a mean of 0.25 eV (2.6%) and at most 0.7 eV, which passes the limit of 5% that was set beforehand. Their deeper levels aren't checked.", "On 16 measured polarisabilities (of hydrides, halides, three metallocenes and OsO4), ωB97M-V is off by a mean of 0.31 Å³ (3.6%), which passes the limit of 6% that was set beforehand, as do its trends. It had no case like this one, so this counts as unchecked."], "vertical_ionisation_energy_eV": {"ωB97M-V": 7.78, "PBE0-D3(BJ)": 7.93, "r²SCAN-D4": 7.93, "B2GP-PLYP-D3(BJ)": 7.88, "CCSD(T)": 7.81}, "Hartree–Fock_orbitals_[binding_eV,kinetic_eV,electrons]": [[8.2, 35.4, 1, "moved to the ionisation energy"], [9.0, 46.8, 2], [9.6, 47.4, 2], [10.9, 35.0, 1], [12.0, 38.9, 1], [14.9, 25.4, 4], [16.7, 50.9, 3], [17.2, 52.9, 6], [17.8, 51.0, 8], [18.4, 48.6, 1], [21.9, 68.8, 5], [22.3, 64.5, 1], [24.9, 33.1, 2], [40.9, 77.3, 6], [50.6, 49.4, 5], [51.6, 49.5, 1], [82.0, 32.7, 2], [308.4, 436.1, 8], [562.0, 794.4, 6]], "BEB_cross_section_Å²": {"8 eV": 0.0238, "10 eV": 0.428, "12 eV": 1.2, "15 eV": 2.41, "20 eV": 5.05, "30 eV": 9.87, "50 eV": 14.1, "70 eV": 15.4, "100 eV": 15.5, "200 eV": 12.9, "500 eV": 7.86, "1000 eV": 4.85}, "its_peak": {"eV": 84, "Å²": 15.6}, "BEB_rate_coefficient_for_Maxwellian_electrons_m³_per_s": {"kT = 2 eV": {"value": 6e-16, "with_the_methods'_highest_and_lowest_ionisation_energies": [5.7e-16, 6e-16]}, "kT = 3 eV": {"value": 3.7e-15, "with_the_methods'_highest_and_lowest_ionisation_energies": [3.7e-15, 3.7e-15]}, "kT = 5 eV": {"value": 2.1e-14, "with_the_methods'_highest_and_lowest_ionisation_energies": [2e-14, 2.1e-14]}, "kT = 10 eV": {"value": 1e-13, "with_the_methods'_highest_and_lowest_ionisation_energies": [1e-13, 1e-13]}}, "on_G₀W₀'s_levels": {"G₀W₀_levels_[binding_eV,kinetic_eV,electrons,make-up]": [[7.8, 39.7, 1, "47% C 2p, 24% Mo 4d"], [8.2, 49.0, 2, "69% Mo 4d, 20% O 2p"], [8.4, 49.1, 2, "69% Mo 4d"], [10.1, 38.1, 1, "56% C 2p, 33% Mo 4d"], [10.8, 39.8, 1, "50% C 2p, 37% Mo 4d"], [14.1, 27.2, 4, "57% C 2p, 36% H 1s"], [14.9, 53.1, 4, "37% O 2p, 22% C 2p"], [15.3, 53.4, 8, "56% O 2p, 28% C 2p"], [15.7, 50.4, 5, "57% O 2p, 33% C 2p"], [15.9, 50.1, 1, "55% O 2p, 34% C 2p"], [18.6, 68.3, 5, "48% O 2p, 22% C 2s"], [18.9, 63.1, 1, "40% O 2p, 27% C 2s"], [21.8, 34.1, 2, "52% C 2s, 40% H 1s"], [34.3, 78.5, 6, "58% O 2s"], [45.3, 49.6, 6, "97% Mo 4p", "DFT's"], [72.3, 33.0, 2, "94% Mo 4s", "DFT's"], [281.9, 435.4, 8, "99% C 1s", "DFT's"], [525.1, 793.7, 6, "100% O 1s", "DFT's"]], "BEB_cross_section_Å²": {"8 eV": 0.0183, "10 eV": 0.756, "12 eV": 1.74, "15 eV": 3.17, "20 eV": 6.9, "30 eV": 12.5, "50 eV": 17.1, "70 eV": 18.4, "100 eV": 18.2, "200 eV": 15.0, "500 eV": 9.04, "1000 eV": 5.55}, "its_peak": {"eV": 80, "Å²": 18.5}, "BEB_rate_coefficient_for_Maxwellian_electrons_m³_per_s": {"kT = 2 eV": 8.9e-16, "kT = 3 eV": 5.3e-15, "kT = 5 eV": 2.8e-14, "kT = 10 eV": 1.3e-13}, "agreement": "Its first level, at 7.81 eV, is within 1% of ωB97M-V's vertical ionisation energy. Its peak is 19% above that on Hartree–Fock's levels, and its rate at kT = 3 eV is 41% above theirs."}, "in_ωB97M-V": {"dipole_moment_D": 1.94, "mean_polarisability_Å³": 16.8}, "atoms_in_ωB97X-D3(BJ)_Å": "Mo 0.000 0.000 0.000; C -1.357 -0.869 1.392; H -2.073 -1.511 0.863; H -0.805 -1.473 2.122; H -1.906 -0.080 1.921; C 1.463 1.215 0.486; O 2.306 1.920 0.813; C -0.529 1.163 -1.490; O -0.880 1.837 -2.348; C 1.188 -1.032 -1.172; O 1.864 -1.674 -1.840", "run_times": ["ωB97X-D3(BJ) relaxations of a neutral species, with its vibrations, and its single points in four functionals and with spin–orbit coupling, and its ions at that structure, its Hartree–Fock orbitals and its dipole in small fields, in PySCF (11 atoms): 2,031 s on 8 vCPUs (Intel Xeon).", "ωB97X-D3(BJ) single points of a neutral and its cation, with the neutral's Hartree–Fock orbitals and G0W0 levels, in PySCF (11 atoms): 167 s on 8 vCPUs (Intel Xeon)."]}